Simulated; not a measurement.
{"formula": "SrSO4", "space_group": "Pnma", "property": "relaxed structure and ground state", "method": {"name": "PBEsol", "program": "VASP 6.6.1", "in_general": "The crystal is relaxed with density functional theory in VASP, a plane-wave PAW code, using PBEsol, a GGA functional, with spin. DFT starts from a learned potential's guess (PET-MAD or PET-OMat) where that lies near the starting structure, and from the starting structure too where the guess goes far. A few collinear magnetic orders are tried wherever a moment survives, and the relaxation keeps the starting symmetry unless such an order lowers it. All this is at 0 K, for perfectly ordered crystals, without zero-point energy, spin–orbit coupling, a Hubbard U or long-range dispersion forces. VASP gives the energies, forces and stresses, and our own optimiser moves the atoms and the cell, with the stress corrected for the finite cutoff."}, "values": {"volume_Å3_per_atom": 12.72, "density_g_per_cm3": 3.99, "formation_energy_eV_per_atom": -2.321, "band_gap_eV": 6.06, "least_direct_gap_eV": 6.13, "magnetic_order": "none"}, "structure": {"cell": {"a": 8.337, "b": 5.339, "c": 6.86}, "sites": [["Sr", "4c", 0.184, 0.25, 0.1569], ["S", "4c", 0.0623, 0.25, 0.6839], ["O", "4c", 0.1952, 0.25, 0.5398], ["O", "4c", 0.4033, 0.25, 0.9092], ["O", "8d", 0.0782, 0.023, 0.8113]], "relaxed_in": "PBEsol", "starting_structure": "a measured one from the Crystallography Open Database", "before_relaxation": {"space_group": "Pnma", "cell": {"a": 8.355, "b": 5.346, "c": 6.867}, "sites": [["Sr", "4c", 0.1839, 0.25, 0.1582], ["S", "4c", 0.062, 0.25, 0.685], ["O", "4c", 0.1929, 0.25, 0.5418], ["O", "4c", 0.4048, 0.25, 0.9077], ["O", "8d", 0.0778, 0.0256, 0.8107]]}}, "measured": ["Measured at an unlisted temperature: a = 8.355 Å, b = 5.346 Å and c = 6.867 Å (Jacobsen et al., The Canadian Mineralogist 36, 1053, 1998; COD 9004483). The relaxed volume is 0.5% smaller. In the measured cell, the relaxed fractional coordinates put every atom within 0.03 Å of its measured place."], "notes_on_the_results": {"notes": ["Relaxed SrSO₄: space group Pnma, 24 atoms in the primitive cell, 12.72 Å³ per atom, 3.99 g/cm³", "Neighbours: Sr has 10 O at 2.50 to 2.96 Å [2 more O at 3.26 Å]. S has 4 O (1 at 1.47, 1 at 1.48 and 2 at 1.50 Å). O1 has 1 S at 1.48 Å and 3 Sr (1 at 2.63 and 2 at 2.96 Å). O2 has 1 S at 1.47 Å and 1 Sr at 2.50 Å. O3 has 1 S at 1.50 Å and 3 Sr (1 at 2.64, 1 at 2.68 and 1 at 2.81 Å).", "Formation energy: −2.321 eV per atom, from fcc Sr (space group Fm-3m), orthorhombic S₈ (space group Fddd) and O₂ molecules.", "Magnetism: no moments survive from a start with parallel spins.", "Band gap (PBEsol): 6.06 eV, indirect, from a point near k = (0, 0, 0.3) to Γ. At their nearest, the two edges' k-points lie 0.27 Å⁻¹ apart. The least direct gap is 6.13 eV, at Γ. Here k is in the reciprocal axes of the conventional cell."]}, "run_times": {"this_calculation": ["VASP, PBEsol single point, 2 runs (24 atoms): 94 s (24 k-points, spin-polarised, light settings) and 97 s (72 k-points) on 32 vCPUs.", "The learned potential PET-OMat, finite-difference Hessian to precondition DFT's relaxation (24 atoms): 11 s on 4 vCPUs (AMD EPYC).", "VASP, PBEsol relaxation (24 atoms, 24 k-points, 3 steps): 2.4 min on 32 vCPUs (AMD EPYC).", "VASP, PBEsol single point with band energies (24 atoms, 36 k-points, bands at 104 k-points): 3.9 min on 32 vCPUs (AMD EPYC).", "Together these used 5.1 vCPU-hours."]}}